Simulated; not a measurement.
{"formula": "Sr6Ca7", "space_group": "R-3m", "property": "relaxed structure and formation energy", "method": {"name": "r²SCAN", "program": "dft", "known_error": "On alloys and other crystals with few anions or none in our tests, it missed measured formation enthalpies by 0.05 eV per atom and volumes by 1.5% on average. Its competing phases and elements may have used any of our builds. Put on one zero, their energies agreed within 0.13 meV per atom in nine of ten, but about one magnetic run in fifty ended in another state."}, "notes": ["A learned potential took the relaxation's first steps, and DFT finished it. No distortion of lower symmetry was looked for, except any that an order of spins or orbitals brings, so the crystal may be unstable against one.", "The hull is built from a list of measured and predicted phases of these elements, in the same method. Most of those were relaxed by a learned potential and then loosely by DFT, which in a few left the potential's cell as it was.", "The states at the Fermi level are averaged over about 0.1 eV.", "A label such as Sr1 counts that element's sites, in the structure's order.", "The formation energy is relative to fcc Sr (ferromagnetic in r²SCAN, unlike the real metal; the moments lower that metal by about 8 meV per Sr atom) and fcc Ca.", "Our list of phases has no other structure of this formula, so none was compared."], "caution": "Some of these results are doubtful; see the notes after them.", "structure": {"cell": {"a": 7.51, "c": 40.378}, "sites": [["Sr", "6c", 0, 0, 0.1676], ["Sr", "6c", 0, 0, 0.3498], ["Sr", "6c", 0, 0, 0.452], ["Ca", "3a", 0, 0, 0], ["Ca", "18h", 0.1662, 0.8338, 0.7431]], "relaxed_in": "r²SCAN", "before_relaxation": {"source": "a calculated one from the Alexandria database", "space_group": "R-3m", "cell": {"a": 7.412, "c": 40.217}, "sites": [["Sr", "6c", 0, 0, 0.1666], ["Sr", "6c", 0, 0, 0.3496], ["Sr", "6c", 0, 0, 0.4521], ["Ca", "3a", 0, 0, 0], ["Ca", "18h", 0.166, 0.834, 0.7431]]}}, "values": {"formation_energy_eV_per_atom": 0.0, "energy_above_hull_meV_per_atom": 7, "cohesive_energy_eV_per_atom": 1.95, "band_gap_eV": 0.0, "states_at_fermi_level_per_eV_per_atom": 0.59, "unenhanced_sommerfeld_coefficient_mJ_per_K2_per_mol_of_atoms": 1.39, "density_g_per_cm3": 2.04, "volume_Å3_per_atom": 50.58, "magnetic_order": "ferromagnetic", "kind_of_order_is_decided_in_this_method": false, "net_moment_μB_per_formula_unit": 0.57, "dimensions_of_bonding": 3, "is_polar": false, "nearest_neighbours_Å": {"Ca–Ca": 3.74, "Sr–Sr": 3.88, "Sr–Ca": 4.12}, "neighbours": {"Sr1": "6 Ca (3 at 4.20 and 3 at 4.28 Å) and 9 Sr (3 at 4.34, 3 at 4.73 and 3 at 4.77 Å)", "Sr2": "4 Sr (1 at 4.13 and 3 at 4.53 Å) and 12 Ca (3 at 4.33, 3 at 4.39 and 6 at 4.47 Å)", "Sr3": "8 Sr (2 at 3.88 to 4.13 and 6 at 4.73 to 4.77 Å) and 6 Ca at 4.12 Å", "Ca1": "6 Ca at 3.78 Å and 6 Sr at 4.39 Å [icosahedron]", "Ca2": "5 Ca (2 at 3.74, 2 at 3.77 and 1 at 3.78 Å) and 7 Sr at 4.12 to 4.47 Å [icosahedron]"}, "lowest_mixture_of_other_formulas": [{"formula": "Sr2Ca", "space_group": "P-3m1", "share_of_atoms": 0.692, "formation_energy_eV_per_atom": -0.01, "structure_is_from": "our own calculations"}, {"formula": "Ca", "share_of_atoms": 0.308}], "energy_above_that_mixture_meV_per_atom": 7}, "notes_on_the_results": {"notes": ["The relaxed crystal is itself among the listed phases, one from Alexandria.", "The magnetic order is undecided, since no other order was obtained on this structure. DFT often gives a metal weak moments that the real one lacks, so this one's may not be real.", "A distortion to a lower symmetry shifts atoms by up to 0.03 Å, which is averaged out in the structure that is given."]}, "run_times": {"relaxation_and_ground_state": ["The learned potential PET-MAD, first guess at the structure, which DFT may not use (13 atoms): 13 s on 4 vCPUs (AMD EPYC).", "r²SCAN single point (13 atoms, 16 k-points, spin-polarised): 52 s on 4 vCPUs (AMD EPYC).", "r²SCAN relaxation, 2 runs (13 atoms): 3 s (196 k-points, 3 steps) and 4 s (64 k-points, spin-polarised, 5 steps) on one H100 GPU.", "r²SCAN relaxation, 2 runs (13 atoms): 11 s (64 k-points, 5 steps) and 58 s (196 k-points, spin-polarised, 2 steps) on 16 vCPUs (AMD EPYC).", "r²SCAN single point (13 atoms, 81 k-points, light settings): 13 s on 4 vCPUs (AMD EPYC).", "r²SCAN single point, 8 runs (spin-polarised, light settings): from 16 s (13 atoms, 98 k-points) to 48 s (13 atoms, 81 k-points) on 16 vCPUs (AMD EPYC), summing to 3.6 min.", "r²SCAN relaxation, 2 runs (spin-polarised, 4 steps): 2.0 min (13 atoms, 196 k-points) and 3.0 min (26 atoms, 98 k-points) on 16 vCPUs (AMD EPYC).", "r²SCAN single point with band energies (13 atoms, 196 k-points, bands at 48 k-points, spin-polarised): 93 s on 16 vCPUs (AMD EPYC).", "Together these used 3.1 vCPU-hours and 7 s of an H100."]}}